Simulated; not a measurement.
{"formula": "Ti2Ni2GaBi", "space_group": "I-42d", "property": "phonon spectrum", "method": {"name": "harmonic phonons by finite displacements in r²SCAN", "program": "The DFT code for the forces and phonopy 4.13 for the interpolation, with our own scripts for the force constants and sums", "known_error": "In our tests of r²SCAN on insulators without moments, the highest optical frequency at Γ, without any longitudinal shift, was typically 1.3% from the measured one (91 crystals) and the entropy at 298 K 1.2% (62), with nine in ten within about 6 and 4%, but one soft polar mode was 30% too low."}, "notes": ["The force constants are from frozen waves at 4 distinct wavevectors, on a superlattice that is at least 11 Å across.", "The LO–TO splitting is from Born charges and ε∞ found by perturbation theory with r²SCAN.", "The optical frequencies at Γ are without the shift of the longitudinal modes.", "The sums over the modes are given whether or not the crystal survives to each temperature, and leave out anharmonicity and thermal expansion.", "An instability between the calculated wavevectors could be missed, as could a weak one to a uniform strain.", "The Debye temperature is that of a Debye spectrum with the same mean frequency, and can lie far from the usual one, which rests on the sound waves.", "The dispersion's lines are in the reciprocal axes of the conventional cell, and run from Γ up to the wave that doubles the primitive cell. A point with * is interpolated, which is least sure for the lowest branches, and can make a real mode imaginary. At ζ = 0 the longitudinal modes have their shift for that direction.", "Wavevectors q are in the reciprocal axes of the conventional cell.", "The vibrations are calculated without spin–orbit coupling, which can shift them with such heavy atoms.", "The remaining notes are on the crystal's structure and ground state.", "Without spin–orbit coupling, the gap in r²SCAN of a compound of Pb, Bi or Po can be far wider than the real one, as it is in PbTe and Bi₂Te₃."], "values": {"has_imaginary_modes": false, "highest_frequency_cm-1": 307, "optical_frequencies_at_gamma_cm-1": [90, 90, 93, 111, 111, 127, 137, 137, 160, 184, 184, 199, 199, 209, 211, 211, 216, 220, 221, 228, 231, 233, 233, 237, 238, 238, 255, 266, 272, 280, 280, 286, 286], "highest_longitudinal_frequency_at_gamma_cm-1": 307, "frequencies_at_zone_boundary_cm-1": {"q = (0, 0, 1)": [69, 69, 70, 70, 97, 97, 113, 113, 124, 124, 144, 144, 190, 190, 192, 192, 204, 204, 208, 208, 210, 210, 233, 233, 234, 234, 238, 238, 264, 264, 280, 280, 282, 282, 285, 285], "q = (1/2, 0, 1/2)": [75, 75, 86, 88, 104, 107, 118, 119, 132, 142, 151, 152, 174, 180, 194, 198, 199, 202, 212, 212, 214, 215, 223, 225, 230, 235, 236, 251, 258, 260, 266, 267, 267, 284, 289, 299], "q = (1/2, 1/2, 0)": [88, 88, 101, 101, 103, 103, 124, 124, 147, 147, 161, 161, 177, 177, 189, 189, 201, 201, 204, 204, 220, 220, 223, 223, 231, 231, 242, 242, 255, 255, 263, 263, 274, 274, 294, 294]}, "dispersion_cm-1": {"(ζ, 0, 0)": {"ζ = 0": [0, 0, 0, 90, 90, 93, 111, 111, 127, 137, 137, 160, 184, 185, 199, 200, 209, 211, 212, 216, 220, 221, 228, 231, 233, 234, 237, 238, 249, 255, 266, 272, 280, 280, 286, 307], "ζ = 1/2*": [70, 73, 86, 94, 104, 107, 112, 128, 129, 140, 153, 155, 173, 183, 189, 193, 201, 205, 210, 211, 217, 219, 223, 224, 227, 228, 242, 250, 257, 260, 266, 267, 269, 284, 289, 299], "ζ = 1": [69, 69, 70, 70, 97, 97, 113, 113, 124, 124, 144, 144, 190, 190, 192, 192, 204, 204, 208, 208, 210, 210, 233, 233, 234, 234, 238, 238, 264, 264, 280, 280, 282, 282, 285, 285]}, "(ζ, ζ, 0)": {"ζ = 0": [0, 0, 0, 90, 90, 93, 111, 111, 127, 137, 137, 160, 184, 185, 199, 200, 209, 211, 212, 216, 220, 221, 228, 231, 233, 234, 237, 238, 249, 255, 266, 272, 280, 280, 286, 307], "ζ = 1/4*": [55, 57, 92, 95, 100, 103, 118, 119, 124, 146, 148, 151, 183, 189, 191, 193, 204, 205, 209, 210, 216, 224, 225, 229, 229, 233, 241, 244, 248, 256, 267, 268, 274, 281, 285, 303], "ζ = 1/2": [88, 88, 101, 101, 103, 103, 124, 124, 147, 147, 161, 161, 177, 177, 189, 189, 201, 201, 204, 204, 220, 220, 223, 223, 231, 231, 242, 242, 255, 255, 263, 263, 274, 274, 294, 294]}, "(0, 0, ζ)": {"ζ = 0": [0, 0, 0, 90, 90, 93, 111, 111, 128, 137, 137, 160, 184, 184, 199, 199, 209, 211, 211, 216, 220, 221, 231, 233, 233, 237, 238, 238, 239, 255, 272, 280, 280, 286, 286, 291], "ζ = 1/2*": [40, 40, 72, 85, 85, 98, 112, 112, 120, 131, 131, 157, 188, 188, 201, 203, 203, 210, 211, 211, 212, 212, 232, 232, 232, 232, 236, 236, 255, 262, 276, 280, 280, 286, 286, 288], "ζ = 1": [69, 69, 70, 70, 97, 97, 113, 113, 124, 124, 144, 144, 190, 190, 192, 192, 204, 204, 208, 208, 210, 210, 233, 233, 234, 234, 238, 238, 264, 264, 280, 280, 282, 282, 285, 285]}}, "density_of_states": {"bin_width_cm-1": 20, "percent_of_modes": [0, 0, 1, 3, 8, 7, 6, 7, 1, 10, 16, 13, 8, 11, 7, 1]}, "mean_frequency_cm-1": 192, "mean_frequency_by_element_cm-1": {"Ti": 224, "Ni": 209, "Ga": 172, "Bi": 116}, "debye_temperature_of_the_mean_frequency_K": 369, "widest_gap_cm-1": 9, "branch_groups": [{"branches": 12, "range_cm-1": [0, 163], "kinetic_energy_percent": {"Bi": 42, "Ga": 28, "Ni": 17, "Ti": 13}}, {"branches": 24, "range_cm-1": [172, 307], "kinetic_energy_percent": {"Ti": 44, "Ni": 42, "Ga": 11}}], "zero_point_energy_meV_per_atom": 35.8, "vibrational_free_energy_meV_per_atom": {"50 K": 35, "100 K": 33, "200 K": 17, "298 K": -9, "600 K": -130, "1000 K": -351}, "vibrational_entropy_J_per_K_mol_atoms": {"50 K": 2.1, "100 K": 8.4, "200 K": 20.8, "298 K": 29.7, "600 K": 46.4, "1000 K": 59.0}, "isochoric_heat_capacity_J_per_K_mol_atoms": {"50 K": 5.0, "100 K": 13.8, "200 K": 21.1, "298 K": 23.1, "600 K": 24.5, "1000 K": 24.8}, "isochoric_specific_heat_at_298_K_J_per_g_K": 0.281, "mean_on_site_force_constant_N_per_m": {"Ti": 151, "Ni": 161, "Ga": 132, "Bi": 202}, "rms_displacement_along_one_axis_at_298_K_Å": {"Ti": 0.07, "Ni": 0.069, "Ga": 0.073, "Bi": 0.065}, "rms_displacement_along_one_axis_at_0_K_Å": {"Ti": 0.042, "Ni": 0.039, "Ga": 0.04, "Bi": 0.029}, "rms_displacement_by_axis_at_298_K_Å": {"Ti": {"c": 0.069, "perpendicular to c": 0.071}, "Ni": {"c": 0.069, "perpendicular to c": 0.069}, "Ga": {"c": 0.069, "perpendicular to c": 0.075}, "Bi": {"c": 0.067, "perpendicular to c": 0.064}}}, "structure": {"cell": {"a": 5.861, "c": 11.673}, "sites": [["Ti", "8c", 0, 0, 0.24], ["Ni", "8d", 0.2344, 0.25, 0.125], ["Ga", "4a", 0, 0, 0], ["Bi", "4b", 0, 0, 0.5]], "relaxed_in": "r²SCAN", "starting_structure": "a calculated one from the Open Quantum Materials Database"}, "ground_state": {"method": "r²SCAN", "program": "dft", "energy_above_hull_meV_per_atom": 0, "magnetic_order": "none"}, "notes_on_the_results": {"notes": ["The zone's boundary is listed only where a wave doubles the cell. The softest mode there has 68% of its kinetic energy on Bi, 16% on Ni and 12% on Ti, and moves the atoms mostly perpendicular to c. Bi moves furthest."]}, "run_times": {"this_property": ["r²SCAN single point (12 atoms, 256 k-points): 26 s on 4 vCPUs (AMD EPYC).", "r²SCAN single point, 45 runs: from 23 s (12 atoms, 256 k-points) to 99 s (24 atoms, 128 k-points) on 16 vCPUs, summing to 41 min.", "r²SCAN DFPT permittivity and Born charges with their ground state (12 atoms, 200 k-points, further k-points of its own for the field's response): 48 s on 16 vCPUs (AMD EPYC).", "phonopy, phonon spectrum and thermal properties from given force constants (12 atoms): 4 s on 4 vCPUs (AMD EPYC).", "phonopy, phonon density of states from given force constants (12 atoms): 2 s on 4 vCPUs (AMD EPYC).", "phonopy, phonon dispersion from given force constants (12 atoms): 2 s on 4 vCPUs (AMD EPYC).", "Together these used 11 vCPU-hours."]}}